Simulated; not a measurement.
{"formula": "La2CuZn", "space_group": "Fm-3m", "property": "orbital make-up of the electronic states", "method": {"name": "r²SCAN, with Löwdin's projections of the states", "program": "our DFT code", "known_error": "In our tests on 61 crystals, our DFT code and VASP agreed within 0.05 eV on a centre and 1 point on a share nine times in ten, but another choice of orbitals often changes a share by 10 to 60% of itself, and typically moves a centre by 0.1 eV, or by 0.3 for an early metal's d and 0.7 for a metal's p."}, "notes": ["Our DFT code projects the states on free atoms' orbitals, made orthogonal by Löwdin's method, and our own script averages over energy, so counts and shares are approximate.", "A shell's centre is the mean energy of the middle 80% of its filled states, over all its element's atoms, and its marks are the means around their 10% and 90% points. Its count includes its share of the bonds, so a formally empty shell has one too.", "In our tests against measurement (in arXiv:1505.05245 and arXiv:2007.11150), r²SCAN put the d states of Zn and Cd 1.6 to 3.2 eV too high.", "Energies are from the Fermi level, and states are counted down to −12 eV, or −17 for La 5d and Zn 3d. A shell may have gaps between its marks, so its centre is a mean and needn't be a level. Weight in a distant band can pull a mark far out, and the centre too.", "Densities of states are of both spins, and are converged to about 5%, except beside narrow peaks and in dips. Those at the Fermi level are averaged over about 0.1 eV, so beside a steep edge they take in its tail.", "The rest of the states lies in shells that aren't named, such as most elements' outer s, or in no orbital, as between the atoms. Most metals' empty p shells aren't projected on, so their neighbours' counts and shares take in part of that weight.", "The d shell of La is wide enough to take in part of the neighbours' states, so its weight in the filled states and at the Fermi level can be too high.", "The f shell of La is empty in the free atom, so its count is mixed in from other states, and its weight in the filled states and at the Fermi level depends much on the projection."], "structure": {"cell": {"a": 7.412}, "sites": [["La", "8c", 0.25, 0.25, 0.25], ["Cu", "4a", 0, 0, 0], ["Zn", "4b", 0.5, 0.5, 0.5]], "relaxed_in": "r²SCAN", "starting_structure": "a calculated one from the Alexandria database"}, "values": {"filled_shells": {"La 5d": {"electrons_per_atom": 2.5, "centre_eV": -1.72, "lower_mark_eV": -4.1, "upper_mark_eV": -0.2}, "La 4f": {"electrons_per_atom": 0.2, "centre_eV": -1.15, "lower_mark_eV": -3.4, "upper_mark_eV": -0.1}, "Cu 3d": {"electrons_per_atom": 9.7, "centre_eV": -2.88, "lower_mark_eV": -3.0, "upper_mark_eV": -2.6}, "Zn 3d": {"electrons_per_atom": 9.9, "centre_eV": -7.26, "lower_mark_eV": -7.3, "upper_mark_eV": -7.2}}, "states_at_the_fermi_level_per_eV_per_atom": 1.01, "mean_states_per_eV_per_atom_in_ranges_from_the_fermi_level": {"−1.5 to 0 eV": 0.74, "−0.3 to 0 eV": 0.77, "0 to 0.3 eV": 1.14, "0 to 1.5 eV": 1.08}, "shares_at_the_fermi_level_percent": {"La 5d": 74, "Cu 3d": 6, "La 4f": 6, "Zn 3d": 1, "the rest": 14}, "states_at_the_fermi_level_per_eV_per_atom_of_its_element": {"La 5d": 1.49, "La 4f": 0.11, "Cu 3d": 0.25, "Zn 3d": 0.022}}, "ground_state": {"method": "r²SCAN", "program": "our DFT code", "energy_above_hull_meV_per_atom": 43, "magnetic_order": "none"}, "notes_on_the_results": {"notes": ["Within 1.5 eV of the Fermi level the density of states, per eV and atom and averaged over about 0.1 eV, is highest (1.93) at +1.30 eV. Within 1.5 eV of the Fermi level it is lowest (0.35) at the lower end of that range.", "The remaining notes are on the crystal's structure and ground state.", "Another structure of this formula, one built by analogy with a form of Tb₂CuZn, in space group P4/mmm, lies 12 meV per atom below the crystal."]}, "run_times": {"this_property": ["Our DFT code, r²SCAN single point with density of states (4 atoms, 8×8×8 k-mesh, 15×15×15 k-mesh for the density of states): 18 s on 4 vCPUs (Intel Xeon)."]}}